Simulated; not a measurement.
{"formula": "RbI3", "space_group": "Pnma", "property": "large polarons", "method": {"name": "r²SCAN+rVV10, by Fröhlich's model and Feynman's solution of it, from the band masses, the Born charges and the vibrations at Γ, with the response to a field in r²SCAN", "program": "dft", "known_error": "In our tests on six simple semiconductors and halides, the electrons' coupling lay within 20% of the value that follows from measurements in five (listed by Devreese, arXiv:cond-mat/0004497) and was half of it in CuCl (whose measured phonon we took from memory), and holes, edges of d or f bands and compounds of Pb, Bi or Po weren't tested."}, "notes": ["Spin–orbit coupling is left out. Where an edge is made of the levels of I, other than s levels, it can change that carrier's mass severalfold, and the other values change with the mass.", "Masses are in electron masses, at the polar phonons' energy from each band edge, and α is the Fröhlich coupling. The model leaves out short-range forces, which can trap a carrier whatever its α.", "Here k is in the reciprocal vectors of the cell that is given.", "The remaining notes are on the crystal's structure and ground state.", "The gap of a halide in r²SCAN+rVV10 is typically 25 to 35% too narrow, by our tests.", "With spin–orbit coupling a gap in r²SCAN+rVV10 is usually too narrow, so it needn't be nearer the real one than the gap without."], "caution": "Some of these results are doubtful; see the notes after them.", "values": {"electron_frohlich_coupling": null, "electron_polaron_binding_meV": null, "electron_polaron_mass_m_e": null, "hole_frohlich_coupling": 5.76, "hole_polaron_binding_meV": null, "hole_polaron_mass_m_e": null, "mean_longitudinal_polar_phonon_meV": 12}, "structure": {"cell": {"a": 10.742, "b": 6.556, "c": 9.73}, "sites": [["Rb", "4c", 0.1695, 0.25, 0.0272], ["I", "4c", 0.1253, 0.25, 0.5443], ["I", "4c", 0.3428, 0.25, 0.3468], ["I", "4c", 0.4228, 0.25, 0.7625]], "relaxed_in": "r²SCAN+rVV10", "starting_structure": "a calculated one from the Materials Project"}, "ground_state": {"method": "r²SCAN+rVV10", "program": "dft", "energy_above_hull_meV_per_atom": 0, "magnetic_order": "none"}, "notes_on_the_results": {"notes": ["ε∞ is 4.52 and ε₀ is 8.09, and 1/ε∞ − 1/ε₀, as a mean over directions, is 0.0981. The longitudinal polar modes that screen most lie between 7 and 20 meV.", "Electrons, at the zone-boundary point k = (0, 0, 0.5): the conductivity mass is 1.2, and α uses ⟨√m⟩² = 1.4, over 2 bands. Summed over the polar modes, α is 4.08, and with a mean phonon of 11 meV the length √(ħ/2mω) is 15.7 Å. The polaron is bound by 49.5 meV, and its mass is 3.7. The bands' mixing, which is left out, would make the polaron heavier. By direction and band, the masses run from about 0.55 to 3.2 or more, so one mass stands for them only roughly. None of these numbers for the electrons counts as a value, since in r²SCAN+rVV10 another valley at a point near k = (0.46, 0, 0), or a flat stretch of the band, lies within 0.05 eV of their edge, and the model leaves that out.", "Holes, at a point near k = (0, 0.3, 0): the conductivity mass is 2.8, and α uses ⟨√m⟩² = 2.9. Summed over the polar modes, α is 5.76, and with a mean phonon of 12 meV the length √(ħ/2mω) is 10.7 Å. The polaron is bound by 74.5 meV, and its mass is 19. The polaron's binding and mass count as no value, since so strongly coupled a carrier may well trap itself and hop, which a large polaron's model doesn't describe."]}, "run_times": {"this_property": ["r²SCAN+rVV10 finite-difference Γ-point phonons with their ground state (16 atoms, 24 k-points): 3.1 min on 16 vCPUs (Intel Xeon).", "r²SCAN DFPT permittivity and Born charges with their ground state (16 atoms, 24 k-points, further k-points of its own for the field's response): 27 s on 16 vCPUs (AMD EPYC).", "r²SCAN+rVV10 single point with band energies, 2 runs (16 atoms, 16 k-points): 11 s (bands at 56 k-points) and 17 s (bands at 98 k-points) on 16 vCPUs (AMD EPYC).", "r²SCAN+rVV10 single point with band energies, 2 runs (16 atoms, 16 k-points): 20 s (bands at 4 k-points) and 22 s (bands at 7 k-points) on 4 vCPUs (Intel Xeon).", "Together these used 67 vCPU-minutes."]}}